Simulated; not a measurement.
{"formula": "SrCrF4", "space_group": "C2/c", "property": "refractive index and optical absorption", "method": {"name": "r²SCAN+U by independent particles, moved to HSE06's gap, without excitons, local fields, phonons or spin–orbit coupling", "program": "dft", "known_error": "We have no test on magnets, and in our tests on 54 other crystals with direct gaps over 1.2 eV, it missed the refractive index measured below the gap by 3% on average."}, "notes": ["In a magnet one shift for all transitions is crude, and those within an ion's own shell, which colour many such crystals, are missing.", "The onsets share the error of HSE06's gap. In our tests on 44 magnetic insulators of 3d metals, HSE06 missed the measured gap, mostly an edge of absorption, by 0.7 eV on average, and was usually too wide.", "Coordinates of k are in the reciprocal axes of the conventional cell.", "The remaining notes are on the crystal's structure and ground state.", "In our tests on five chlorides and bromides, the gap in r²SCAN with a U was up to 1.5 eV too narrow. We have tested no fluoride, whose gap may be several eV too narrow.", "r²SCAN+U can choose the wrong magnetic order, or give one to a crystal that really has none."], "caution": "The crystal's structure or ground state is in some doubt; see the notes after the results.", "structure": {"cell": {"a": 7.171, "b": 11.205, "c": 5.627, "beta": 128.79}, "sites": [["Sr", "4e", 0, 0.1271, 0.25], ["Cr", "4e", 0, 0.6159, 0.25], ["F", "8f", 0.1674, 0.265, 0.6842], ["F", "8f", 0.2293, 0.4989, 0.2903]], "relaxed_in": "r²SCAN+U (U = 1 eV on Cr)", "starting_structure": "a calculated one from the Alexandria database"}, "values": {"refractive_index_at_long_wavelengths": 1.49, "electronic_permittivity": 2.22, "refractive_index_at_589_nm": 1.5, "refractive_index_at_589_nm_by_polarisation": {"nearly perpendicular to the ab plane": 1.5, "along b": 1.5, "at 6° from a": 1.51}, "birefringence_at_long_wavelengths": 0.013, "birefringence_at_589_nm": 0.012, "abbe_number": 75, "onset_of_direct_absorption_at_1_per_μm_eV": 4.78, "onset_above_band_gap_eV": 0.37, "onset_of_direct_absorption_at_10_per_μm_eV": 9.14, "direct_absorption_at_589_nm_per_μm": 0, "efficiency_of_an_ideal_solar_cell_0.5_μm_thick_by_direct_absorption_percent": 0.0}, "ground_state": {"method": "r²SCAN+U", "program": "dft", "energy_above_hull_meV_per_atom": 37, "magnetic_order": "ferromagnetic"}, "notes_on_the_results": {"notes": ["Every transition is moved up by 1.71 eV, which makes the least direct gap 4.78 eV, as in HSE06. The band gap in HSE06 is 4.41 eV, and without a phonon or the flip of a spin nothing is absorbed between the two.", "The transition across r²SCAN+U's least direct gap, at a point near k = (0.11, 0.67, −0.06), is weak: its Kane energy 2|p|²/m is 0.01 eV, as a mean over polarisations. No transition at that point up to 3.0 eV higher has a mean Kane energy of 1 eV.", "The polarisations' onsets lie close together: their spread, from where one reaches 1 per μm to where all do, is 0.07 eV.", "Up to 12 eV, the mean ε₂, smoothed by 0.1 eV, has peaks of 0.31 at 7.4 eV, 1.4 at 9.6 eV, 1.5 at 10.5 eV and 1.9 at 11.4 eV.", "The remaining notes are on the crystal's structure and ground state.", "The crystal lies 37 meV per atom above another structure of this formula, a measured one (COD 1534091) in space group I4/mcm.", "The lowest calculated mixture of competing phases rests on the fitted energy of Cr, with which that metal's compounds are usually off by 0.1 eV for each of its atoms, and seldom by over 0.3. Alloys and other metal-rich compounds of Cr are left out in r²SCAN+U, and one of them might lower the mixture."]}, "run_times": {"this_property": ["HSE06 single point with band energies (12 atoms, 40 k-points, bands at 7 k-points, spin-polarised): 31 s on 16 vCPUs (Intel Xeon).", "r²SCAN+U single point with independent-particle optics (12 atoms, 256 k-points, 114 bands, k·p interpolation between the k-points, spin-polarised): 43 s on 16 vCPUs (Intel Xeon).", "r²SCAN+U single point with independent-particle optics (12 atoms, 256 k-points, 1 k-point for the optics, 40 empty bands, spin-polarised): 61 s on 16 vCPUs (Intel Xeon).", "Together these used 36 vCPU-minutes."]}}